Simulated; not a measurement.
{"formula": "MgHf2MnIr2Al2", "space_group": "P-4m2", "property": "magnetic ground state among collinear orders", "method": {"name": "r²SCAN", "program": "dft", "known_error": "On metals of V to Ni other than oxides and halides in our tests, it told rightly whether a magnet has a net moment or is an antiferromagnet in 82 of 96, made strong magnets' net moments 14% too large on average, and gave moments to 13 of 22 that have no magnetic order. Its competing phases and elements may have used any of our builds. Put on one zero, their energies agreed within 0.13 meV per atom in nine of ten, but about one magnetic run in fifty ended in another state."}, "notes": ["The moments are spins alone, and a site's is that within a sphere whose radius is about 0.4 of its atom's shortest bond.", "A label such as Ir1 counts that element's sites, in the structure's order.", "The values with spin–orbit coupling rest on a further run, with no atom moved and the spins started along c. All the others leave it out.", "Plain r²SCAN's moments in the antiferromagnetic metals that we tested were about right where the measured ones are large, but 1 to 2 μB too high where those are about 2 μB or less. Plain r²SCAN also gives moments, small or large, to many metals that have no magnetic order."], "caution": "Some of these results are doubtful; see the notes after them.", "structure": {"cell": {"a": 4.507, "c": 6.335}, "sites": [["Mg", "1a", 0, 0, 0], ["Hf", "2g", 0, 0.5, 0.2548], ["Mn", "1c", 0.5, 0.5, 0.5], ["Ir", "1b", 0.5, 0.5, 0], ["Ir", "1d", 0, 0, 0.5], ["Al", "2g", 0, 0.5, 0.7442]], "relaxed_in": "r²SCAN", "starting_structure": "a calculated one from the Open Quantum Materials Database"}, "values": {"magnetic_order": "antiferromagnetic", "kind_of_order_is_decided_in_this_method": true, "net_moment_μB_per_formula_unit": 0.0, "site_moments_μB": {"Mn": [3.83, -3.83], "Ir1": [0.06, -0.06]}, "with_spin_orbit": {"sizes_of_spin_moments_μB": {"Mn": 3.83}}, "without_it_on_the_same_k_points": {"sizes_of_spin_moments_μB": {"Mn": 3.82}}, "list_of_orders": [{"order": "the ground state's order (spins opposed in all of the Mn–Mn pairs at 4.50 Å and none at 6.37 Å)", "energy_meV_per_magnetic_atom": -129}, {"order": "spins opposed in all of the Mn–Mn pairs at 4.50 Å and 1/3 at 6.37 Å", "energy_meV_per_magnetic_atom": -110}, {"order": "spins opposed in half of the Mn–Mn pairs at 4.50 Å and 2/3 at 6.37 Å", "energy_meV_per_magnetic_atom": -54}, {"order": "spins opposed in half of the Mn–Mn pairs at 4.50 Å and all at 6.37 Å", "energy_meV_per_magnetic_atom": -35}, {"order": "parallel spins", "energy_meV_per_magnetic_atom": 0}]}, "ground_state": {"method": "r²SCAN", "program": "dft", "energy_above_hull_meV_per_atom": 60}, "notes_on_the_results": {"notes": ["By their coarse meshes of k-points, the list's energies can be several meV off.", "Spins are opposed in all of the Mn–Mn pairs at 4.51 Å and in none at 6.34 Å. The spins form alternating (110) layers, 3.2 Å apart.", "This is the lowest state found from six collinear starts. The list's distances and energies, per Mn, are from rougher runs with fewer k-points, on the structure relaxed from parallel spins. With the two compared states relaxed and with the full k-points, this state lies 130 meV per Mn below parallel spins. The list leaves out further states, from +6.4 up."]}}